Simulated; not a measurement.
{"formula": "Ba2ZnSi3", "space_group": "Fmmm", "property": "optical response and colour of a metal", "method": {"name": "r²SCAN", "program": "dft", "known_error": "In our tests on 21 metals, its reflectance near 633 nm missed the measured one by 4 percentage points in the median, but by 19 to 28 in copper, TiN and AuAl₂, and in an earlier test by 38 in VN."}, "notes": ["The spectrum is that of independent particles, without local fields or spin–orbit coupling. The free electrons' damping isn't calculated, but taken as 0.1 eV. The transitions between bands are smeared by 0.1 eV, and their lifetimes, which would smooth peaks and dips, are left out.", "A reflectance is a flat surface's at normal incidence, and the colour is that of its mirror reflection in daylight. They and ε are means over polarisations. The film is free-standing and has that mean ε, and the sunlight is AM1.5G. The sphere is far smaller than the wavelength, and a value for a range is a mean over photon energy. The dip is the lowest clear local minimum from 390 to 750 nm, and its place is only rough.", "The lowest plasmon is taken as the first energy at which ε₁ rises through zero with an ε₂ under 2, or under 5 if that zero is sharp. The strongest peak of energy loss can lie far higher. Over 8 eV ε₁ often grazes zero, so the plasmon can be many eV wide, and another zero could have counted. Its energy hasn't been tested against measurement."], "values": {"unscreened_plasma_energy_of_free_electrons_eV": 2.69, "least_unscreened_plasma_energy_over_polarisations_eV": 1.6, "polarisation_of_plasmon_and_onset": "along a", "lowest_plasmon_eV": 11.31, "interband_onset_eV": null, "reflectance_percent": {"450 nm": 39, "550 nm": 38, "633 nm": 32, "650 nm": 32}, "permittivity_at_633_nm": {"ε1": 10, "ε2": 7.2}, "dip_in_reflectance": {"wavelength_nm": 700, "reflectance_percent": 30}, "interband_ε2": {"0.5 eV": 12, "0.75 eV": 17, "1 eV": 14, "1.25 eV": 14, "1.5 eV": 8.4, "2 eV": 7.7, "3 eV": 12, "5 eV": 8.6}, "colour_CIELAB": {"L*": 67, "a*": -5, "b*": -2, "C*": 5}, "sunlight_absorbed_by_an_opaque_piece_percent": 60, "daylight_through_a_10_nm_film_percent": 36, "width_of_hyperbolic_range_eV": 0.0, "absorption_of_a_small_sphere_in_water_um2_per_um3": {"400 to 700 nm": 11, "700 to 1350 nm": 8.9}, "mean_interband_ε2_from_800_to_2500_nm": 13}, "structure": {"cell": {"a": 8.361, "b": 10.253, "c": 14.467}, "sites": [["Ba", "8f", 0.25, 0.25, 0.25], ["Ba", "8h", 0, 0.2428, 0], ["Zn", "8i", 0, 0, 0.334], ["Si", "8i", 0, 0, 0.1653], ["Si", "16n", 0.2492, 0, 0.0826]], "relaxed_in": "r²SCAN", "starting_structure": "a calculated one, made by putting other elements into a structure from the Materials Project or the Crystallography Open Database and relaxing it with the learned potential PET-OMat"}, "ground_state": {"method": "r²SCAN", "program": "dft", "energy_above_hull_meV_per_atom": 0, "magnetic_order": "none"}, "notes_on_the_results": {"notes": ["The free electrons' plasma energy is 2.69 eV (3.2 along a, 1.6 along b and 3.0 along c). The plasmon is given for light polarised along a, where the crystal conducts best. That polarisation's ε₁ first rises through zero at 0.68 eV, but with an ε₂ of 16 that is too damped to count as a plasmon. The lowest zero that is sharp, or has little loss, is the plasmon at 11.31 eV.", "Up to 8 eV, the mean ε₂ of the transitions between bands has local peaks of 18 at 0.8 eV and 15 at 3.4 eV. For light polarised along a, the ε₂ of the transitions between bands is already over 1 at 0.3 eV, the lowest energy that is looked at, so no onset is given. A clear window, in which it stays under 1 just above the plasmon, is looked for only where the plasmon lies under 5 eV.", "At 633 nm, by axis, ε is 13 + 9.1i along a, 3.7 + 4.6i along b and 13 + 7.9i along c. Depending on the polarisation, it reflects 38% along a, 22% along b and 37% along c, a contrast of 16 points.", "Between 0.5 and 5 eV, a small sphere of it in water absorbs with its most prominent peak at 1.56 eV, where its cross-section for each volume is 12 μm² per μm³ and ε is 0.03 + 8.5i for the polarisation that absorbs most. By 5 eV that cross-section has risen further, to 64. The sphere's plasmon needs ε₁ near −3.5 and a small ε₂.", "From 3.43 eV to 5.37 eV, ε₁ is negative for one polarisation and positive for another, and that is the widest of several such stretches. But to count as hyperbolic it has to be larger in size than ε₂ in both, and no such range is 0.05 eV wide. Within that stretch it comes nearest at 4.65 eV, where ε is −4.3 + 9.2i along a, 5.7 + 11i along b and −4.6 + 8.6i along c."]}, "run_times": {"this_property": ["r²SCAN single point with independent-particle optics (12 atoms, 192 k-points, 106 empty bands): 65 min on 4 vCPUs (AMD EPYC)."]}}